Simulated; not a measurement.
{"material": "Ni₃In₇ with Fe on 3 of 6 Ni sites", "family": "alloyed compounds of solder joints and wire bonds", "design": {"compound": "Ni3In7", "pad_additive": "Fe", "pad_percent": 50, "solder_additive": "none", "solder_percent": 20}, "formula": "Ni3Fe3In14", "started_from": "a structure of the plain compound from a list of calculated crystals, copied from a like compound's, which a learned potential may have relaxed", "space_group_of_that_start": "Im-3m", "method": "r²SCAN, at 0 K, with the cell and atoms relaxed and without spin–orbit coupling", "check_against_measurements": {"summary": "For plain compounds the change of volume passed its check against diffraction, where differences between two missed by 1.6 percentage points (root mean square, 106 crystals), or 2.1 for those of Fe and Co (19). So did an additive's effect on it in alloys without Fe or Co, missing by 0.8 in 10 series. The heat was compared with calorimetry on 52 crystals, and on 11 additions, whose effects it missed by 3.7 kJ for each mole of atoms, against a bar of 2.5, and the energy above rivals is unchecked.", "properties": {"change of volume": {"bar": "missed, with an error in an additive's effect of 1.01 percentage points in alloys with Fe or Co, the only ones that missed, against a bar of 1 and 1.7 for predicting no change", "least_change_taken_as_resolved": "2.2 percentage points"}, "heat of reaction": {"bar": "missed, with an error in a change of 11 kJ for each mole of atoms, against a bar of 8 and 27 for predicting no change", "least_change_taken_as_resolved": "11.1 kJ/mol of atoms"}}}, "warnings": "The compound is in the lowest of the ordered structures that were tried, which isn't always the one that is known, and it may form only when hot or under pressure. Most measured compounds of Cu, Ni, Fe and Co give out more heat than is calculated, so a positive heat needn't mean that one doesn't form. The rivals are the elements and a list of binary compounds, calculated in the same way, with no solid solutions or ternary compounds. Phonons aren't tested.", "volume_change_on_forming_from_the_solid_elements_percent": -7.05, "heat_of_formation_kJ_per_mole_of_atoms": -1.56, "energy_above_its_rivals_kJ_per_mole_of_atoms": 7.25, "rivals_lowest_mixture_by_shares_of_the_atoms": {"Fe": 0.15, "In": 0.35, "Ni3In7": 0.5}, "largest_move_of_an_atom_on_relaxing_angstrom": 0.18, "largest_strain_of_the_cells_shape_percent": 0.4, "passes_the_test_of_stability": false, "test_of_stability": "On relaxing, no atom moves by over 0.6 Å and the cell's shape strains by at most 12%. The crystal also lies at most 5 kJ for each mole of atoms above its rivals, or, if the compound without additives already lies above its own rivals, at most 5 kJ more than that.", "volume_cubic_angstrom_per_atom": 20.201, "density_g_per_cm3": 8.019, "structure_before_relaxing": {"cell_angstrom": [[-4.6031, 4.6031, 4.6031], [4.6031, -4.6031, 4.6031], [4.6031, 4.6031, -4.6031]], "symbols": ["In", "In", "In", "In", "In", "In", "In", "In", "In", "In", "In", "In", "In", "In", "Fe", "Fe", "Fe", "Ni", "Ni", "Ni"], "fractional_positions": [[0.5, 0.25, 0.75], [0.32338, 0.0, 0.0], [0.67662, 0.0, 0.0], [0.25, 0.5, 0.75], [0.75, 0.25, 0.5], [-0.0, 0.67662, 0.0], [-0.0, 0.0, 0.32338], [0.32338, 0.32338, 0.32338], [0.25, 0.75, 0.5], [-0.0, 0.32338, -0.0], [-0.0, 0.0, 0.67662], [0.75, 0.5, 0.25], [0.67662, 0.67662, 0.67662], [0.5, 0.75, 0.25], [-0.0, 0.65289, 0.65289], [0.65289, 0.65289, 0.0], [0.0, 0.34711, 0.34711], [0.65289, 0.0, 0.65289], [0.34711, 0.0, 0.34711], [0.34711, 0.34711, 0.0]]}, "structure_after_relaxing": {"cell_angstrom": [[-4.6658, 4.6654, 4.6402], [4.6658, -4.6654, 4.6402], [4.6658, 4.6654, -4.6402]], "symbols": ["In", "In", "In", "In", "In", "In", "In", "In", "In", "In", "In", "In", "In", "In", "Fe", "Fe", "Fe", "Ni", "Ni", "Ni"], "fractional_positions": [[0.49814, 0.24334, 0.74519], [0.32426, 0.00455, 0.00371], [0.67701, -0.00116, -0.00581], [0.24745, 0.49443, 0.75302], [0.74306, 0.24306, 0.5], [0.00465, 0.68283, 0.00581], [0.00465, -0.00116, 0.32182], [0.32426, 0.32056, 0.31972], [0.25875, 0.75875, 0.5], [0.00084, 0.32056, -0.00371], [0.00084, 0.00455, 0.68028], [0.74142, 0.49443, 0.24698], [0.67701, 0.68283, 0.67818], [0.49814, 0.75295, 0.25481], [0.00098, 0.63456, 0.63358], [0.63395, 0.63395, 0.0], [0.00098, 0.36739, 0.36642], [0.6471, 0.00184, 0.64525], [0.35659, 0.00184, 0.35475], [0.35992, 0.35992, 0.0]]}, "additives_sites": "One ordered arrangement, the lowest that the learned potential PET-MAD found on relaxing candidates. It also gave the starting volume.", "moments_from_a_parallel_start_bohr_magnetons": [-0.02, -0.01, -0.03, -0.04, -0.02, -0.03, -0.03, -0.01, -0.02, -0.01, -0.01, -0.04, -0.03, -0.02, 2.53, 2.51, 2.53, -0.07, -0.07, 0.03], "unused_percentage": "Where the design's additive is \"none\", nothing is added, and the percentage beside it has no effect.", "run_times": ["search of arrangements with the learned potential PET-MAD (20 atoms): 46 s on 16 vCPUs (AMD EPYC).", "r²SCAN relaxation of the cell, 4 runs (20 atoms): 709 to 3,349 s each on 16 vCPUs (Intel Xeon)."]}